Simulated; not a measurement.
{"formula": "RbCeCdTe3", "space_group": "Cmcm", "property": "magnetic ground state among collinear orders", "method": {"name": "r²SCAN+rVV10", "program": "dft", "known_error": "On compounds of Ce, Yb and the actinides in our tests, it told rightly whether a magnet has a net moment or is an antiferromagnet in 29 of 41, and gave moments to 30 of 43 that have no magnetic order. Its competing phases and elements may have used any of our builds. Put on one zero, their energies agreed within 0.13 meV per atom in nine of ten, but about one magnetic run in fifty ended in another state."}, "notes": ["The moments are spins alone, and a site's is that within a sphere whose radius is about 0.4 of its atom's shortest bond.", "The values with spin–orbit coupling rest on a further run, with no atom moved and the spins started along c. All the others leave it out. A small change in Ce's spin doesn't show that the coupling matters little.", "r²SCAN leaves the 4f electron of trivalent Ce at the Fermi level, which can make an insulator a metal. A partly filled 4f shell has several states in r²SCAN, and a calculation can end in one that is up to 0.1 eV per atom above the lowest.", "The moment on Ce is the spin alone, without the orbital moment, which opposes the spin and is usually larger."], "caution": "Some of these results are doubtful; see the notes after them.", "structure": {"cell": {"a": 4.613, "b": 15.912, "c": 12.066}, "sites": [["Rb", "4c", 0, 0.2496, 0.25], ["Ce", "4a", 0, 0, 0], ["Cd", "4c", 0, 0.5372, 0.25], ["Te", "4c", 0, 0.9281, 0.25], ["Te", "8f", 0, 0.3663, 0.5558]], "relaxed_in": "r²SCAN+rVV10", "starting_structure": "a calculated one from the Open Quantum Materials Database"}, "values": {"magnetic_order": "antiferromagnetic", "kind_of_order_is_decided_in_this_method": true, "net_moment_μB_per_formula_unit": 0.0, "site_moments_μB": {"Ce": [1.05, -1.05]}, "with_spin_orbit": {"sizes_of_spin_moments_μB": {"Ce": 1.04}}, "without_it_on_the_same_k_points": {"sizes_of_spin_moments_μB": {"Ce": 1.05}}, "list_of_orders": [{"order": "the ground state's order (spins opposed in all of the Ce–Ce pairs at 4.61 Å, all at 6.03 Å and half at 8.28 Å)", "energy_meV_per_magnetic_atom": -1.5}, {"order": "spins opposed in all of the Ce–Ce pairs at 4.61 Å, half at 6.03 Å and half at 8.28 Å", "energy_meV_per_magnetic_atom": -1.2}, {"order": "spins opposed in all of the Ce–Ce pairs at 4.61 Å, none at 6.03 Å and half at 8.28 Å", "energy_meV_per_magnetic_atom": -0.9}, {"order": "spins opposed in none of the Ce–Ce pairs at 4.61 Å, all at 6.03 Å and none at 8.28 Å", "energy_meV_per_magnetic_atom": -0.6}, {"order": "parallel spins", "energy_meV_per_magnetic_atom": 0}]}, "ground_state": {"method": "r²SCAN+rVV10", "program": "dft", "energy_above_hull_meV_per_atom": 0}, "notes_on_the_results": {"notes": ["By their coarse meshes of k-points, the list's energies can be several meV off.", "Spins are opposed in all of the Ce–Ce pairs at 4.61 Å and in all at 6.03 Å. The spins form alternating (112) layers, 3.6 Å apart.", "This is the lowest state found from 11 collinear starts. The list's distances and energies, per Ce, are from rougher runs with fewer k-points, on the structure relaxed from parallel spins. With the full k-points, and relaxed only where that promised a gain, this state lies 1.5 meV per Ce below parallel spins. Relaxing this order promised next to no gain, so its structure is the one to which the parallel start relaxed. The list leaves out further states, from −0.2 up.", "Beside the open 4f shell of trivalent Ce, the gap in r²SCAN+rVV10 usually opens at the 4f levels, and one of this size was typically a third of HSE06's in our tests."]}}